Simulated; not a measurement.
{"formula": "CdSbS2Cl", "space_group": "Pnma", "property": "point defect", "of": {"defect": "Te on Sb's site"}, "method": {"name": "HSE06 supercell at one k-point, with the atoms held where r²SCAN left them after a search in PBEsol, and corrected for its size", "program": "VASP 6.6.1, with our DFT code for the band gap and the permittivities, and pydefect 0.10.1 for the correction"}, "notes": ["Charges from +1 to −1 were calculated, in a supercell of 60 atoms whose images lie 9.7 Å apart. There, at one mean-value k-point, away from Γ, VASP relaxed twelve defect structures with PBEsol, and then, with r²SCAN, the best at each charge that the defect held. A relaxation stops, often at its first step in the second functional, once it is predicted to gain under 4 meV more in the first or 8 meV in the second, and that gain is counted. One that runs out of steps may have up to 50 meV left. The size correction (after Kumagai and Oba) uses a static permittivity of 14 to 63 by axis.", "Only the nearest neighbours are listed, so longer bonds may be left out.", "The remaining notes are on the crystal's structure and ground state.", "The gap in r²SCAN is typically 20 to 30% too narrow, by our tests."], "caution": "Some of these results are doubtful; see the notes after them.", "structure": {"cell": {"a": 9.689, "b": 3.923, "c": 12.589}, "sites": [["Cd", "4c", -0.0029, 0.25, 0.2321], ["Sb", "4c", 0.316, 0.25, 0.9654], ["S", "4c", 0.0516, 0.25, 0.6104], ["S", "4c", 0.2392, 0.25, 0.3324], ["Cl", "4c", 0.431, 0.25, 0.6084]], "relaxed_in": "r²SCAN", "starting_structure": "a measured one from the Crystallography Open Database"}, "values": {"host_band_gap_eV": 2.41, "stable_charges": [1, -1], "further_charges_may_be_stable": true, "transition_levels": [{"charges": "+1/-1", "above_valence_band_eV": 1.54, "below_conduction_band_eV": 0.87}]}, "ground_state": {"method": "r²SCAN", "program": "our DFT code", "energy_above_hull_meV_per_atom": 0, "magnetic_order": "none"}, "notes_on_the_results": {"notes": ["VASP then ran HSE06 on three of the defect's structures and on the perfect cell, with the atoms held. Those are the states that were stable in r²SCAN or might become so, and the hybrid hasn't tested any other charge. The valence-band top is the perfect cell's highest level, moved by r²SCAN's step from its k-point to the true top, and the gap of 2.4 eV is HSE06's by our DFT code. These values leave out spin–orbit coupling, which narrows the ground state's gap by 0.06 eV.", "As the Fermi level rises through the gap, the defect's charge goes from +1 to −1. (+1/−1) lies 1.54 eV above the valence-band top and 0.87 eV below the conduction-band bottom. It takes more than one electron at once, but there the charge 0 lies 0.05 eV higher, so near that a negative U isn't shown.", "Counting from the valence-band top, the study from r²SCAN's energies, in the same gap, has (+1/0) at 1.57 eV; (0/−1) at 1.58 eV.", "At a charge of +1, it has 5 S at 2.39 to 2.91 Å, where Sb had 5 S at 2.47 to 2.97 Å. At a charge of −1, it has 2 S at 2.43 Å, where Sb had 5 S at 2.47 to 2.97 Å (of which 3 S are now 3.31 to 3.48 Å away), and lies 0.4 Å off the site, and one S atom has moved 0.9 Å away from the defect's site.", "HSE06 often makes so wide a gap too narrow, by a few tenths of an eV or, in the widest, by over 2 eV, so levels may lie further from one edge or both than is given, and one just inside the true gap may be missed."], "on_the_method": {"known_error": "Twenty donors' levels were 0.13 eV from measured ones on average, but the eight deeper than 0.1 eV were 0.3 off and the worst 1.2."}}, "run_times": {"this_property": ["Our DFT code, r²SCAN single point, 2 runs (20 atoms): 15 s (20 k-points) and 27 s (84 k-points) on 4 vCPUs (AMD EPYC).", "Our DFT code, HSE06 single point with band energies (20 atoms, 24 k-points, bands at 3 k-points): 2.1 min on 32 vCPUs (AMD EPYC).", "Our DFT code, r²SCAN single point with band energies (20 atoms, 48 k-points, bands at 4 k-points): 20 s on 4 vCPUs (AMD EPYC).", "Our DFT code, r²SCAN DFPT Γ-point phonons, permittivity and Born charges with their ground state (20 atoms, 40 k-points, further k-points of its own for the field's response): 2.2 min on 16 vCPUs (AMD EPYC).", "pydefect, finite-size charge corrections, 13 runs: 2 to 3 s each on 4 vCPUs (AMD EPYC), summing to 29 s.", "Its runs, timed or not, include those on the perfect crystal, and the semilocal search for the defect's structures."]}}